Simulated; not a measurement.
{"material": "amorphous Zr₆₃Ti₂₄Al₁₃", "nominal_atomic_percent": {"Al": 13.0, "Ti": 24.0, "Zr": 63.0}, "how_its_cells_were_made": "The learned potential PET-MAD-S 1.6 cooled 6 melts of about 100 atoms (starting temperature 2100 to 2400 K) at 24 to 230 K/ps, with its pressure corrected to DFT's, to 45% of their starting temperature, and then to 300 K in a few ps. VASP, in r²SCAN at one k-point, without spin, then relaxed each glass's atoms and volume at 0 K. So fast a quench leaves more disorder than a real glass has, and the composition may really crystallise or unmix.", "cell": "Number 2 of 6. One cell's values scatter about the glass's.", "atoms_in_the_cell": {"Al": 12, "Ti": 24, "Zr": 62}, "structure": {"method": "A learned potential's quench, relaxed in r²SCAN by VASP.", "cubic_cell_side_angstrom": 12.701, "positions_angstrom": {"Al": [[0.46, 11.67, 2.33], [0.18, 4.58, 2.76], [11.89, 2.88, 10.63], [7.01, 10.3, 12.26], [8.35, 2.7, 4.3], [1.06, 0.82, 10.74], [3.6, 7.26, 11.88], [10.98, 9.61, 4.95], [6.41, 7.98, 4.71], [4.9, 5.7, 4.18], [10.08, 4.53, 5.44], [4.04, 2.55, 0.98]], "Ti": [[2.33, 1.88, 6.22], [5.59, 3.11, 5.17], [9.81, 9.36, 7.62], [0.58, 11.22, 8.84], [6.38, 9.66, 2.32], [6.23, 2.47, 12.13], [6.26, 1.21, 9.19], [7.52, 5.31, 4.91], [7.91, 0.4, 11.46], [8.9, 8.37, 3.24], [7.43, 5.1, 0.13], [5.45, 11.99, 10.68], [3.77, 1.63, 11.06], [5.23, 11.37, 7.84], [0.22, 9.35, 7.04], [4.68, 5.47, 1.25], [8.94, 7.59, 5.76], [8.27, 11.18, 2.14], [6.94, 6.52, 2.38], [4.91, 0.98, 6.58], [2.91, 9.58, 8.06], [3.19, 0.68, 8.62], [6.06, 7.77, 0.28], [11.11, 9.73, 10.08]], "Zr": [[0.14, 12.37, 5.22], [0.84, 1.7, 3.02], [11.58, 4.32, 8.03], [8.16, 10.36, 5.19], [3.61, 6.39, 8.97], [9.77, 11.0, 12.36], [6.16, 6.35, 10.5], [3.89, 1.17, 3.71], [1.79, 3.42, 9.12], [10.78, 11.76, 7.13], [9.27, 2.86, 12.09], [5.16, 10.6, 4.98], [7.86, 0.07, 6.96], [11.51, 7.26, 8.79], [0.82, 5.56, 10.73], [11.12, 9.9, 1.99], [9.36, 5.28, 2.54], [0.16, 11.02, 12.08], [10.25, 12.49, 3.6], [1.2, 9.37, 4.38], [9.52, 2.01, 8.94], [11.8, 7.83, 12.19], [1.31, 6.67, 7.6], [2.64, 11.69, 6.26], [5.15, 9.1, 10.09], [2.86, 11.2, 10.49], [6.02, 5.88, 7.22], [7.62, 3.13, 7.04], [6.72, 8.84, 7.51], [3.73, 7.99, 5.92], [8.98, 7.86, 0.56], [1.68, 5.95, 0.87], [7.42, 3.89, 9.91], [8.93, 5.83, 7.89], [1.26, 2.97, 0.09], [8.1, 11.03, 9.5], [8.36, 1.27, 1.57], [11.89, 7.28, 2.63], [10.77, 2.77, 2.83], [5.63, 12.65, 1.09], [2.94, 3.83, 3.22], [10.85, 12.56, 10.19], [11.48, 4.75, 0.35], [4.14, 9.99, 0.15], [9.87, 5.51, 10.77], [10.6, 1.74, 5.95], [4.1, 8.09, 2.62], [1.46, 8.59, 10.35], [6.78, 0.33, 4.04], [2.5, 0.21, 0.63], [0.03, 1.33, 8.03], [1.93, 6.47, 4.0], [3.93, 4.4, 11.47], [11.82, 6.81, 5.66], [4.68, 3.35, 8.58], [0.27, 3.77, 5.43], [11.42, 0.81, 0.61], [8.56, 8.15, 10.04], [1.42, 9.01, 1.18], [3.23, 4.63, 6.28], [3.18, 11.09, 2.88], [6.37, 3.46, 2.4]]}}, "density": {"method": "The volume that VASP's r²SCAN gave after the learned potential's quench.", "known_error": "Against 31 measured amorphous metals it was 3% high on average, and its root-mean-square error in a change was 9%.", "g_per_cm3": 5.78}, "resistivity": {"method": "Calculated by the Kubo–Greenwood formula, in r²SCAN without spin, by our plane-wave PAW DFT code, at 500 eV on a shifted 3×3×3 mesh. The formula's delta function is broadened to a half-width of 0.1 eV at 1/e of its height. The conductivity is averaged over the axes. The structure is VASP's relaxed one, with no thermal motion, so the temperature enters only by the Fermi function. Spin–orbit coupling, localisation beyond the cell, and a real sample's impurities, voids and surfaces are left out.", "known_error": "It narrowly missed our bar on 93 measured amorphous metals with under 40% of Mn, Fe and Co. It was about 10% low on average, and the root-mean-square error of the logarithm was 26% (32% among films), against 53% for one constant. By a split made afterwards, the 71 that are based on transition metals give 21% against 28%, with 83% of clearly different pairs in the right order, where our bar is 85%. All ten that measure over 300 µΩ cm came out at 0.4 to 0.7 of that. Only one of the 93 held nitrogen, and none was a boride or phosphide of an early transition metal.", "at_300_k_microohm_cm": 162.0, "at_other_broadenings_microohm_cm": {"0.05 eV": 166.0, "0.2 eV": 161.0, "0.4 eV": 155.0}, "notes_on_the_results": {"cautions": ["Among the checked alloys that were calculated at 100 to 200 µΩ cm, one constant did as well as this method (22%), so a small difference from another such alloy may not be real."]}}, "density_of_states": {"method": "Our sums over the same levels, in r²SCAN without spin, by our plane-wave PAW DFT code, each broadened by exp(−x²/s²) with s = 0.15 eV, and counting both spins.", "known_error": "It wasn't checked against measurements. A measured Sommerfeld coefficient is larger than the bare one, by the electrons' coupling to vibrations and spins.", "at_the_fermi_level_per_ev_and_atom": 1.1}, "run_times": ["r²SCAN ground state and Kubo–Greenwood sums in our DFT code (98 atoms): 229 s on 16 vCPUs (AMD EPYC)."]}